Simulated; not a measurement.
{"formula": "YIrGe2", "space_group": "Immm", "property": "Seebeck coefficient against doping and temperature", "of": {"carriers": "holes"}, "method": {"name": "Boltzmann equation at a constant relaxation time, on HSE06's bands with spin–orbit coupling, as our own script fitted them to its levels and r²SCAN's", "program": "The DFT code and BoltzTraP2 26.3.1", "known_error": "In our tests on five undoped semimetals at 300 K, it had the wrong sign in two, and missed the measured coefficients by 8 to 79 μV/K, while it gave another, Fe₂VAl, a false gap of about 1 eV. In later tests with the DFT code on ScAs and WSi₂, whose bands overlap by over 1 eV, it had the right signs, and missed their small coefficients by up to 7 μV/K. Our only test on a doped crystal whose bands overlap by over 0.1 eV in r²SCAN was Cu₃SbSe₄, which is really a semiconductor, and there it missed measured coefficients by up to 370 μV/K. Our checks add no k-points between the lines that a note describes, so a value can occasionally be off by several times what they show, above all where many bands cross near an edge, as in a supercell."}, "notes": ["Each mass is that of one parabolic band with as many holes and the same conductivity or Seebeck coefficient. Those are of the holes alone, and count the undoped crystal's own among them. The Seebeck mass is null where no such band was found.", "The values without an axis are for grains of all orientations side by side.", "While one sign of carrier conducts, the coefficient depends on how the relaxation time changes with energy, and not on its length. The second set of values has scattering in proportion to the density of states, which in doped crystals missed measurements by more, nearly always falling short, and sometimes had the wrong sign. Among undoped semimetals it had the measured sign in CoSi, NbP, NbAs, TaAs and ScAs, but on r²SCAN's bands not in Fe₂VAl.", "Doping only moves the Fermi level in the static crystal's bands, which is crude at 10²¹ per cm³. Phonon drag and polarons are left out, and whether the crystal can be so doped or so heated isn't calculated."], "caution": "Some of these results are doubtful; see the notes after them.", "structure": {"cell": {"a": 4.267, "b": 8.836, "c": 16.075}, "sites": [["Y", "4g", 0, 0.2396, 0], ["Y", "4i", 0, 0, 0.2058], ["Ir", "8l", 0, 0.2485, 0.3546], ["Ge", "4i", 0, 0, 0.4224], ["Ge", "4j", 0.5, 0, 0.0767], ["Ge", "8l", 0, 0.346, 0.201]], "relaxed_in": "r²SCAN", "starting_structure": "a calculated one from the Materials Project"}, "values": {"net_doping_per_cm3": [1e+18, 1e+19, 1e+20, 1e+21], "seebeck_coefficient_microvolt_per_K": {"300 K": [-6, -6, -7, -8], "600 K": [-11, -11, -11, -11], "900 K": [-12, -12, -12, -10]}, "seebeck_coefficient_with_scattering_by_density_of_states_microvolt_per_K": {"300 K": [-16, -16, -17, -15], "600 K": [-15, -15, -16, -11], "900 K": [-14, -14, -14, -10]}, "seebeck_coefficient_by_axis_microvolt_per_K": {"a": {"300 K": [-1, -1, -1, -3], "600 K": [-2, -2, -2, -2], "900 K": [-1, -1, -1, -1]}, "b": {"300 K": [-16, -16, -16, -22], "600 K": [-38, -38, -38, -37], "900 K": [-46, -46, -46, -40]}, "c": {"300 K": [-19, -19, -20, -20], "600 K": [-24, -24, -24, -26], "900 K": [-26, -26, -26, -27]}}, "conductivity_over_relaxation_time_1e18_per_ohm_m_s": {"300 K": [210, 210, 210, 190], "600 K": [210, 210, 200, 190], "900 K": [210, 210, 200, 200]}, "conductivity_over_relaxation_time_by_axis_1e18_per_ohm_m_s": {"a": {"300 K": [420, 420, 420, 410], "600 K": [420, 420, 420, 410], "900 K": [420, 420, 420, 410]}, "b": {"300 K": [86, 86, 85, 74], "600 K": [89, 88, 87, 75], "900 K": [92, 92, 91, 80]}, "c": {"300 K": [110, 110, 110, 92], "600 K": [110, 110, 110, 96], "900 K": [110, 110, 110, 99]}}, "undoped_seebeck_coefficient_microvolt_per_K": {"300 K": -6, "600 K": -11, "900 K": -12}, "undoped_seebeck_coefficient_with_scattering_by_density_of_states_microvolt_per_K": {"300 K": -16, "600 K": -15, "900 K": -14}, "undoped_seebeck_coefficient_by_axis_microvolt_per_K": {"a": {"300 K": -1, "600 K": -2, "900 K": -1}, "b": {"300 K": -16, "600 K": -38, "900 K": -46}, "c": {"300 K": -19, "600 K": -24, "900 K": -26}}, "undoped_conductivity_over_relaxation_time_1e18_per_ohm_m_s": {"300 K": 210, "600 K": 210, "900 K": 210}, "undoped_conductivity_over_relaxation_time_by_axis_1e18_per_ohm_m_s": {"a": {"300 K": 420, "600 K": 420, "900 K": 420}, "b": {"300 K": 86, "600 K": 89, "900 K": 92}, "c": {"300 K": 110, "600 K": 110, "900 K": 110}}, "undoped_carriers_of_each_sign_per_cm3": {"300 K": 4.1e+21, "600 K": 4.1e+21, "900 K": 4.1e+21}, "fermi_level_below_the_valence_band_top_eV": {"300 K": [1.27, 1.27, 1.28, 1.33], "600 K": [1.27, 1.27, 1.28, 1.33], "900 K": [1.27, 1.27, 1.27, 1.33]}, "conductivity_mass_in_electron_masses": {"300 K": [0.9, 0.9, 0.91, 1.0], "600 K": [0.91, 0.91, 0.92, 1.0], "900 K": [0.93, 0.93, 0.94, 1.0]}, "seebeck_mass_in_electron_masses": {"300 K": [null, null, null, null], "600 K": [null, null, null, null], "900 K": [0.14, 0.14, 0.13, 0.14]}, "overlap_of_these_bands_eV": 2.3}, "ground_state": {"method": "r²SCAN", "program": "dft", "energy_above_hull_meV_per_atom": 0, "magnetic_order": "none"}, "notes_on_the_results": {"notes": ["The bands are r²SCAN's, corrected by a fit to HSE06's own levels at 48 k-points. Near the edges the fit misses a point that is left out of it by about 7 meV, on average.", "The bands have an overlap of 2.30 eV. A narrow gap or an overlap can change much with the method, and these results with it. HSE06 was made self-consistent on a thin k-mesh, which can widen a narrow gap by about 0.05 eV.", "Within 0.3 eV of their top, the valence bands have maxima at a point near k = (0.04, 0.04, 1) (one valley). Here k is in the reciprocal axes of the conventional cell. Valleys with a barrier of under 15 meV between them count as one. Where two bands cross, the interpolation can make the crossing look like a valley.", "The sums count the calculated bands' states within 1.2 eV of the band edges, with BoltzTraP2's limit on the Fermi function's argument (fd._FD_XMAX) set to 60. For the second set, our script finds the mean squared velocity at each energy in bins of 0.005 meV, on up to eight randomly shifted k-meshes.", "BoltzTraP2 interpolated the bands from 1,941 k-points that symmetry leaves distinct, and misses further points in and around the overlap by about 1 meV. The crystal's lattice planes lie up to 8.0 Å apart, so each k-point near a band edge was put on a line of 12 across the zone, at right angles to those planes. As a check, the sums were repeated with lines of half as many, and with a Fourier series that is smoother from one line to the next, and on a coarser mesh of the interpolated bands, each time with other random shifts. That changes the given tables of Seebeck coefficients and conductivities by 4% or less, with a coefficient's size taken as at least 86 μV/K and at most 500.", "If the real crystal has a gap, even HSE06 may leave it too narrow or closed, since the structure was relaxed without one, which can move the bonds that set it.", "The undoped crystal's own electrons and holes change the coefficient by 10 μV/K or more up to 10²¹ per cm³ at 300 K, up to 10²¹ at 600 K and up to 10²¹ at 900 K, and the second set's often at heavier doping and lower temperature too. Those values, of which some even have their sign reversed, hang on the overlap, and on giving electrons and holes the same relaxation time.", "The undoped values hang on the overlap, and the coefficient above all on the assumption that electrons and holes have the same relaxation time.", "No doping that was calculated gives the coefficient the carriers' own sign, so they have no power factor."]}, "run_times": {"this_property": ["r²SCAN+SOC single point with band energies, 15 runs (16 atoms, 192 k-points): from 38 s (bands at 6 k-points) to 85 s (bands at 62 k-points) on 16 vCPUs (AMD EPYC), summing to 18 min.", "Gaussian-process model of a hybrid's correction to the bands, 4 runs: 1 to 2 s each on 4 vCPUs (AMD EPYC), summing to 7 s.", "HSE06+SOC single point with band energies, 7 runs (16 atoms, 15 k-points, bands at 6 k-points, light settings): 68 to 78 s each on 32 vCPUs (AMD EPYC), summing to 8.4 min.", "r²SCAN+SOC single point with band energies, 19 runs (16 atoms, 192 k-points): from 90 s to 5.9 min (both of those: bands at 65 k-points) on 16 vCPUs (Intel Xeon), summing to 59 min.", "BoltzTraP2, band interpolation and Boltzmann transport, 4 runs (16 atoms, 21 bands): from 62 s to 2.1 min (both of those: 1,941 irreducible k-points) on 4 vCPUs (AMD EPYC), summing to 6.2 min.", "BoltzTraP2, band interpolation and search for valleys (16 atoms, 21 bands, 711 irreducible k-points): 16 s on 4 vCPUs (AMD EPYC).", "Together these used 25 vCPU-hours."]}}